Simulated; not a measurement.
{"formula": "CaMn2Sb2", "space_group": "P-3m1", "property": "lattice thermal conductivity", "of": {"temperature_K": 600}, "method": {"name": "the phonons' Boltzmann equation with three-phonon, four-phonon and isotope scattering but none by spins, and wave-like tunnelling between branches, on forces from r²SCAN+rVV10", "program": "The DFT code, phono3py 4.13 and FourPhonon 1.3, with our own scripts for the force constants", "known_error": "In our tests near 300 K, some in PBEsol, crystals that were too anharmonic for this method or had imaginary modes came out at 0.3 to 4 times the measured value."}, "notes": ["The crystal is taken as perfectly ordered, and any mixing of its elements on one kind of site, as in a solid solution, would usually lower the conductivity, and greatly if their masses differ widely.", "The forces are those of the antiferromagnetic state that was calculated, at 0 K. Heat that the spins carry is left out, and so is their scattering of phonons. That scattering would lower the lattice's part, above all where the spins are disordered. In our test at 300 K, MnF₂, MnO and MnTe, and NiO and Fe₂O₃ with a U, came out at 0.7 to 1.4 times their measured conductivities, but Cr₂O₃ at 3.4 times.", "Wavevectors q are in the reciprocal axes of the conventional cell.", "The values leave out spin–orbit coupling.", "The remaining notes are on the crystal's structure and ground state.", "A non-collinear magnetic order, of which none was calculated, may be lower.", "Without a U, the gap in r²SCAN+rVV10 of a compound with moments on an open d shell can be several times too narrow.", "With spin–orbit coupling a gap in r²SCAN+rVV10 is usually too narrow, so it needn't be nearer the real one than the gap without.", "r²SCAN+rVV10 can choose the wrong magnetic order, or give one to a crystal that really has none."], "caution": "Some of these results are doubtful; see the notes after them.", "values": {"conductivity_W_per_m_K": null}, "structure": {"cell": {"a": 4.499, "c": 7.406}, "sites": [["Ca", "1a", 0, 0, 0], ["Mn", "2d", "1/3", "2/3", 0.3807], ["Sb", "2d", "1/3", "2/3", 0.7467]], "relaxed_in": "r²SCAN+rVV10", "starting_structure": "a calculated one from the Materials Project"}, "ground_state": {"method": "r²SCAN+rVV10", "program": "dft", "energy_above_hull_meV_per_atom": 0, "magnetic_order": "antiferromagnetic"}, "notes_on_the_results": {"notes": ["The conductivity isn't settled, since in displacements as large as thermal motion's at 600 K the cubic forces are 31.3% of the harmonic ones, and we trust force constants of the lattice at rest only up to 30%. Its phonons' widths are on average 2.4% of their frequencies. The fitted force constants give no imaginary phonon.", "The solution itself came to 2.67 W/(m K), as a mean over directions. That and the figures below may be far off, and count as no values. In our tests, crystals that were too anharmonic mostly came out at 0.4 to 0.9 times their measured conductivities, but CuI at 4 times. The force constants were fitted to the forces in 114 randomly displaced supercells, with Born charges found by perturbation theory with PBEsol+U, on the crystal as relaxed in that, with a U of 3.9 eV on Mn.", "By direction, the solution came to 2.74 W/(m K) in the plane of a and b, and 2.52 along c.", "The heat capacity is 1.58 MJ/(m³ K). In displacements as large as classical thermal motion's, the cubic forces are 31% of the harmonic ones. The strongest bonds set that figure, which says little of a loosely held atom. Over all the modes, most of which carry little heat, the phonons' widths are on average 2.4% of their frequencies. Four-phonon collisions make 17% of the scattering of those that carry the heat.", "Half of the heat is carried by phonons below 51 cm⁻¹, and nine tenths below 91, in a spectrum that reaches 222. Half is carried by free paths of over 16 nm, in modes that hold 2.6% of the heat capacity. Half is carried by phonons that are faster than 1.9 km/s, and half by those that live longer than 8.4 ps. These medians follow whichever modes still carry the heat, so more scattering can raise them.", "By frequency, in steps of 20 cm⁻¹ from zero, the shares of the heat are 13, 21, 32, 20, 5 and 4%, with 5% above 120. By branch, counted from the lowest at each wavevector, the first 6 carry 32, 25, 24, 5, 8 and 2%, and the other 9 together 4%.", "These are the 8 modes with the largest shares of the heat on this mesh of 2,601 wavevectors, each with its number of equivalent wavevectors, its frequency, speed and lifetime, and their joint share: branch 3 at q = (1/17, 0, 0), ×6, 21 cm⁻¹, 4.2 km/s, 39 ps, 3.5%; branch 1 at q = (1/17, 0, 0), ×6, 12 cm⁻¹, 2.4 km/s, 76 ps, 2.2%; branch 1 at q = (0, 1/17, 1/9), ×6, 16 cm⁻¹, 2.4 km/s, 81 ps, 2.1%; branch 2 at q = (1/17, 0, 1/9), ×6, 16 cm⁻¹, 2.3 km/s, 78 ps, 1.9%; branch 3 at q = (0, 0, 1/9), ×2, 20 cm⁻¹, 3.9 km/s, 59 ps, 1.8%; branch 1 at q = (1/17, 0, 1/9), ×6, 14 cm⁻¹, 1.9 km/s, 93 ps, 1.6%; branch 2 at q = (1/17, 0, 0), ×6, 12 cm⁻¹, 2.5 km/s, 40 ps, 1.3%; branch 1 at q = (1/17, 1/17, 0), ×6, 17 cm⁻¹, 1.9 km/s, 89 ps, 1.3%. The modes nearest Γ also stand for the longer waves that the mesh misses, so their shares, and those of the lowest frequencies, depend on the mesh. The four-phonon rates are sampled at random, so the lifetime and share of a mode that is scattered mostly that way can be far off.", "It would be 24% higher without four-phonon scattering, the same with one isotope of each element, and 2% lower by relaxation times, which treat every collision as resisting the flow. Tunnelling between modes gives 4% of it, or 0.12 W/(m K), which is left out of the shares of the heat above. Our own correction for the longest sound waves, which phono3py's mesh samples poorly, gives 7% of the conductivity. In grains of 100 nm, whose walls scatter every phonon, it is 2.06 W/(m K), or 77% as much. Of the heat in those grains, tunnelling aside, half is carried below 56 cm⁻¹ and nine tenths below 104, and the lowest three branches carry 76%. With the bulk crystal's tunnelling, the conductivity within such a grain is 2.12 W/(m K) along a, 2.12 along b and 1.93 along c. Tunnelling isn't calculated again for the mean values without four-phonon scattering, with one isotope of each element and in grains, but is held at 0.12 W/(m K).", "By the fitted force constants, the lowest optical mode at Γ is 71 cm⁻¹, moving the atoms mostly perpendicular to c, with 68% of its kinetic energy on Sb and 32% on Mn; and the lowest mode of the waves that double the cell, at A, is 47 cm⁻¹, moving the atoms mostly perpendicular to c, with 64% of its kinetic energy on Sb, 23% on Mn and 13% on Ca.", "A separate calculation of its harmonic spectrum, by frozen waves, found no imaginary mode at its own wavevectors."]}, "run_times": {"this_property": ["Drawing of randomly displaced supercells: 1 s on 4 vCPUs (Intel Xeon).", "r²SCAN+rVV10 single point, 118 runs (spin-polarised): from 18 s (20 atoms, 3×3×3 k-mesh) to 93 s (25 atoms, 36 k-points) on 16 vCPUs, summing to 83 min.", "PBEsol+U single point, 3 runs (5 atoms, spin-polarised): from 10 s (75 k-points) to 23 s (384 k-points) on 4 vCPUs (AMD EPYC), summing to 51 s.", "PBEsol+U relaxation (5 atoms, 196 k-points, spin-polarised, 6 steps): 28 s on 4 vCPUs (AMD EPYC).", "PBEsol+U single point with band energies, 4 runs (5 atoms, 320 k-points, spin-polarised): from 21 s (bands at 4 k-points) to 45 s (bands at 117 k-points) on 4 vCPUs (AMD EPYC), summing to 1.9 min.", "PBEsol+U DFPT permittivity and Born charges with their ground state (5 atoms, 240 k-points, 1,200-point non-uniform k-mesh for the field's response in a reduced basis, spin-polarised): 5.4 min on 32 vCPUs (AMD EPYC).", "phono3py and FourPhonon, phonon Boltzmann transport with three-phonon scattering and randomly sampled four-phonon processes, after a fit of force constants to given forces (5 atoms, 2,601 three-phonon q-points): 3.6 min on 16 vCPUs (AMD EPYC).", "Together these used 26 vCPU-hours."]}}